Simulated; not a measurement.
{"formula": "ZnCr2O4", "space_group": "Fd-3m", "property": "the elastic constants, and the bulk, shear and Young's moduli, in a hybrid", "method": {"name": "small strains in a hybrid, starting from the crystal as relaxed in r²SCANh", "program": "dft", "run_in": "r²SCANh", "as_run": ["The DFT code strained the relaxed crystal in r²SCANh. Its stresses aren't corrected for its coarse k-mesh, since r²SCAN may not hold this insulator's state."], "in_general": "The crystal is strained slightly along each independent direction, in the hybrid that relaxed it and its own magnetic order. Each cell's atoms are relaxed on a coarse k-mesh, and r²SCAN's change of stress on a fine one corrects for that, except in a magnetic or correlated insulator, or where a strain nearly closes r²SCAN's gap. The moduli are Hill's means at 0 K. The DFT code relaxes the crystal and each strained cell's atoms, and gives the stresses. Our own scripts combine them and fit the constants."}, "notes": ["The DFT code strained the relaxed crystal in r²SCANh. Its stresses aren't corrected for its coarse k-mesh, since r²SCAN may not hold this insulator's state."], "structure": {"origin_choice": 2, "cell": {"a": 8.304}, "sites": [["Zn", "8a", 0.125, 0.125, 0.125], ["Cr", "16d", 0.5, 0.5, 0.5], ["O", "32e", 0.2613, 0.2613, 0.2613]], "relaxed_in": "r²SCANh", "starting_structure": "a measured one from the Crystallography Open Database"}, "values": {"bulk_modulus_in_GPa": 206, "shear_modulus_in_GPa": 82, "Young's_modulus_in_GPa": 218}, "notes_on_the_results": {"notes": ["Elastic constants in GPa (atoms relaxed under strains of about 1%, averaged over magnetic domains): C₁₁ = 291, C₁₂ = 164, C₄₄ = 98.0.", "A polycrystal, by Hill's mean: bulk modulus 206 GPa, shear modulus 82.3 GPa, Young's modulus 218 GPa, Poisson's ratio 0.32."]}, "run_times": {"this_calculation": ["r²SCANh relaxation in a fixed cell for the elastic constants, 5 runs (28 atoms, 32 k-points, spin-polarised): from 2.8 min (1 step) to 18 min (6 steps) on 16 vCPUs (AMD EPYC), summing to 70 min."]}}